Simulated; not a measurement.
{"formula": "Ca2RhSn2", "space_group": "C2/m", "property": "relaxed structure and formation energy", "method": {"name": "r²SCAN", "program": "dft", "known_error": "On alloys and other crystals with few anions or none in our tests, it missed measured formation enthalpies by 0.05 eV per atom and volumes by 1.5% on average. Its competing phases and elements may have used one too. Put on one zero, their energies agreed within 0.13 meV per atom in nine of ten, but about one magnetic run in fifty ended in another state."}, "notes": ["A learned potential took the relaxation's first steps, and DFT finished it. No distortion of lower symmetry was looked for, except any that an order of spins or orbitals brings, so the crystal may be unstable against one.", "The values with spin–orbit coupling rest on a further run, with no atom moved. All the others leave it out.", "The hull is built from a list of measured and predicted phases of these elements, in the same method. Most of those were relaxed by a learned potential and then loosely by DFT, which in a few left the potential's cell as it was.", "In our tests the cohesive energies of 22 transition metals missed by 0.4 eV per atom on average, and a compound carries its elements' errors in proportion.", "The states at the Fermi level are averaged over about 0.1 eV.", "A label such as Ca1 counts that element's sites, in the structure's order.", "The formation energy is relative to fcc Ca, fcc Rh and grey Sn.", "Our list of phases has no other structure of this formula, so none was compared.", "r²SCAN puts grey tin, the reference for Sn, about 0.1 eV per atom too far below white tin, the metal (against the real difference in Mehl et al., arXiv:2010.07168). So a metal's formation energy can be about 0.1 eV too high for each Sn atom, as our fit to measured intermetallics also finds, with a wide scatter. That changes its energy above the hull only where elemental Sn is a competing phase."], "values": {"formation_energy_eV_per_atom": -0.739, "energy_above_hull_meV_per_atom": 11, "cohesive_energy_eV_per_atom": 3.96, "band_gap_eV": 0.0, "states_at_fermi_level_per_eV_per_atom": 0.59, "unenhanced_sommerfeld_coefficient_mJ_per_K2_per_mol_of_atoms": 1.39, "density_g_per_cm3": 5.48, "volume_Å3_per_atom": 25.48, "magnetic_order": "none", "formation_energy_with_spin_orbit_eV_per_atom": -0.739, "band_gap_with_spin_orbit_eV": 0.0, "states_at_fermi_level_with_spin_orbit_per_eV_per_atom": 0.59, "dimensions_of_bonding": 3, "is_polar": false, "nearest_neighbours_Å": {"Rh–Sn": 2.62, "Ca–Rh": 3.17, "Ca–Sn": 3.22}, "neighbours": {"Ca1": "4 Rh (1 at 3.17, 2 at 3.34 and 1 at 3.55 Å), 7 Sn at 3.22 to 3.46 Å and 4 Ca (1 at 3.73, 1 at 3.87 and 2 at 3.94 Å)", "Ca2": "6 Sn at 3.25 to 3.36 Å, 2 Rh at 3.37 Å and 6 Ca at 3.75 to 4.11 Å", "Rh": "4 Sn (2 at 2.62, 1 at 2.68 and 1 at 2.71 Å) and 6 Ca at 3.17 to 3.55 Å", "Sn1": "3 Rh (2 at 2.62 and 1 at 2.71 Å), 6 Ca at 3.25 to 3.46 Å and 1 Sn at 3.26 Å", "Sn2": "1 Rh at 2.68 Å, 1 Sn at 2.93 Å and 7 Ca at 3.22 to 3.36 Å"}, "shortest_distances_of_other_pairs_Å": {"Rh–Rh": 3.91}, "lowest_mixture_of_other_formulas": [{"formula": "CaRhSn", "space_group": "Pnma", "share_of_atoms": 0.6, "formation_energy_eV_per_atom": -0.751, "structure_is_from": "OQMD"}, {"formula": "CaSn", "space_group": "Cmcm", "share_of_atoms": 0.4, "formation_energy_eV_per_atom": -0.75, "structure_is_from": "the Materials Project"}], "energy_above_that_mixture_meV_per_atom": 11}, "structure": {"cell": {"a": 11.154, "b": 4.612, "c": 11.119, "beta": 117.01}, "sites": [["Ca", "4i", 0.004, 0, 0.1696], ["Ca", "4i", 0.186, 0, 0.6126], ["Rh", "4i", 0.28, 0, 0.1533], ["Sn", "4i", 0.3369, 0, 0.9411], ["Sn", "4i", 0.4839, 0, 0.6234]], "relaxed_in": "r²SCAN", "before_relaxation": {"source": "a calculated one from the Open Quantum Materials Database", "space_group": "C2/m", "cell": {"a": 11.145, "b": 4.633, "c": 11.146, "beta": 116.57}, "sites": [["Ca", "4i", 0.0044, 0, 0.1697], ["Ca", "4i", 0.1858, 0, 0.6132], ["Rh", "4i", 0.2808, 0, 0.1572], ["Sn", "4i", 0.337, 0, 0.9419], ["Sn", "4i", 0.4817, 0, 0.6227]]}}, "notes_on_the_results": {"notes": ["The relaxed crystal is itself among the listed phases, one from OQMD.", "No lower state came from starting with parallel or opposed spins."]}, "run_times": {"relaxation_and_ground_state": ["The learned potential PET-MAD, first guess at the structure, which DFT may not use (10 atoms): 15 s on 4 vCPUs (Intel Xeon).", "r²SCAN single point, 4 runs (10 atoms): from 15 s (128 k-points, light settings) to 20 s (192 k-points, light settings) on 4 vCPUs (AMD EPYC), summing to 69 s.", "r²SCAN single point, 8 runs: from 9 s (10 atoms, 128 k-points, spin-polarised, light settings) to 22 s (20 atoms, 64 k-points, spin-polarised, light settings) on 16 vCPUs (AMD EPYC), summing to 2.1 min.", "r²SCAN relaxation (10 atoms, 192 k-points, 6 steps): 20 s on 16 vCPUs (AMD EPYC).", "r²SCAN single point with band energies (10 atoms, 200 k-points, bands at 278 k-points): 25 s on 16 vCPUs (AMD EPYC).", "r²SCAN single point with density of states (10 atoms, 100 k-points, 800-point k-mesh for the density of states): 20 s on 16 vCPUs (AMD EPYC).", "r²SCAN+SOC single point with density of states (10 atoms, 100 k-points, 800-point k-mesh for the density of states): 64 s on 16 vCPUs (AMD EPYC).", "Together these used 74 vCPU-minutes."]}}